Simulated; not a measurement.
{"formula": "LaSc2Ag", "space_group": "P4mm", "property": "magnetic ground state among collinear orders", "method": {"name": "r²SCAN", "program": "dft", "known_error": "On metals with no moment on V to Ni or in an f shell in our tests, it told rightly whether a magnet has a net moment or is an antiferromagnet in 4 of 7, gave moments to 7 of 18 that have no magnetic order, and made weak magnets' moments several times too large. Its competing phases and elements may have used any of our builds. Put on one zero, their energies agreed within 0.13 meV per atom in nine of ten, but about one magnetic run in fifty ended in another state."}, "notes": ["The moments are spins alone, and a site's is that within a sphere whose radius is about 0.4 of its atom's shortest bond.", "A label such as Sc1 counts that element's sites, in the structure's order.", "r²SCAN can give a metal moments that are too large, or that the real one lacks, and can choose the wrong order."], "caution": "Some of these results are doubtful; see the notes after them.", "values": {"magnetic_order": "ferromagnetic", "kind_of_order_is_decided_in_this_method": false, "net_moment_μB_per_formula_unit": 1.43, "magnetisation_T": 0.16, "site_moments_μB": {"Sc1": 0.32, "Sc2": 0.52}, "spin_polarisation_at_fermi_level_percent": -15, "list_of_orders": [{"order": "parallel spins", "energy_meV_per_magnetic_atom": 0}, {"order": "spins opposed in none of the Sc1–Sc2 pairs at 3.22 Å and all at 7.01 Å", "energy_meV_per_magnetic_atom": 3.4}, {"order": "parallel spins (0.3 μB on only 3/4 of the Sc)", "energy_meV_per_magnetic_atom": 27}, {"order": "spins opposed in half of the Sc1–Sc2 pairs at 3.22 Å and half at 7.01 Å (0.2 μB on Sc)", "energy_meV_per_magnetic_atom": 40}]}, "structure": {"cell": {"a": 3.453, "c": 8.685}, "sites": [["La", "1a", 0, 0, 0], ["Sc", "1a", 0, 0, 0.4437], ["Sc", "1b", 0.5, 0.5, 0.6861], ["Ag", "1b", 0.5, 0.5, 0.2675]], "relaxed_in": "r²SCAN", "starting_structure": "a calculated one from the Alexandria database"}, "ground_state": {"method": "r²SCAN", "program": "dft", "energy_above_hull_meV_per_atom": 58}, "notes_on_the_results": {"notes": ["By their coarse meshes of k-points, the list's energies can be several meV off.", "The polarisation is averaged over about 0.1 eV, and is negative since it favours the minority spin.", "The magnetic order is undecided, since the lowest states are too close to rank with confidence. One of them has opposed spins and no net moment, and the values are for another.", "This is the lowest state found from 11 collinear starts. The list's distances and energies, per Sc, are from rougher runs with fewer k-points, on the structure relaxed from parallel spins. With the two compared states relaxed and with the full k-points, the best other state lies 1.9 meV per Sc higher. The list leaves out further states, from +51 up."]}}